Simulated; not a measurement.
{"formula": "BaCuVS3", "space_group": "Cmcm", "property": "magnetic moments under pressure", "method": {"name": "r²SCAN, from cells of slightly less and more volume with the shape and atoms relaxed, at 0 K", "program": "dft", "known_error": "In our tests of r²SCAN on three strongly magnetic metals, the net moment's fall with pressure was within 12% of the measured one in two of them, but three times too small in YFe₂, and in 29 crystals whose d ln m/d ln V was 1 or more, another meta-GGA found no magnetic order in half, and typically differed by a factor of two in the rest."}, "notes": ["The remaining notes are on the crystal's structure and ground state.", "r²SCAN can give a metal moments that are too large, or that the real one lacks, and can choose the wrong order."], "caution": "Some of these results are doubtful; see the notes after them.", "values": {"log_moment_slope_with_log_volume": 0.48, "hydrostatic_bulk_modulus_GPa": 69.1}, "structure": {"cell": {"a": 3.835, "b": 13.366, "c": 9.451}, "sites": [["Ba", "4c", 0, 0.2509, 0.25], ["Cu", "4c", 0, 0.5301, 0.25], ["V", "4a", 0, 0, 0], ["S", "4c", 0, 0.9372, 0.25], ["S", "8f", 0, 0.3784, 0.5479]], "relaxed_in": "r²SCAN", "starting_structure": "a calculated one from the Alexandria database"}, "ground_state": {"method": "r²SCAN", "program": "dft", "energy_above_hull_meV_per_atom": 21, "magnetic_order": "ferromagnetic", "kind_of_order_is_decided_in_this_method": false}, "notes_on_the_results": {"notes": ["With 2% less and more volume (steps of 0.02 in ln V), and the shape and atoms relaxed, in the same magnetic order, the pressure changes by +1.44 and −1.32 GPa, which is a bulk modulus of 69.1 GPa. Each 1% of volume changes a by 0.28%, b by 0.41% and c by 0.31%.", "The integral of the spin density's size, which is 0.42 μB per atom, changes by −0.93% when squeezed and by +1.00% when stretched, so d ln m/d ln V is 0.48. The net moment doesn't change.", "Its elastic constants didn't settle whether the structure is mechanically stable, and these results are for it with its symmetry kept.", "The remaining notes are on the crystal's structure and ground state.", "The magnetic order is undecided, since the lowest states are too close to rank with confidence.", "The ground state's bands, in r²SCAN, touch or overlap only slightly, and that functional can close a real gap."]}, "run_times": {"this_property": ["r²SCAN relaxation in a fixed cell, 6 runs (12 atoms, 432 k-points, spin-polarised): from 24 s (1 step) to 57 s (4 steps) on 16 vCPUs, summing to 3.7 min."]}}